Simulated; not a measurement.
{"formula": "Sr2InMoO6", "space_group": "P2_1/c", "property": "lattice thermal conductivity", "of": {"temperature_K": 600}, "method": {"name": "the phonons' Boltzmann equation with three-phonon, four-phonon and isotope scattering but none by spins, and wave-like tunnelling between branches, on forces from r²SCAN+U", "program": "The DFT code, phono3py 4.13 and FourPhonon 1.3, with our own scripts for the force constants", "known_error": "Our test against measurement left out runs that failed such a check."}, "notes": ["The crystal is taken as perfectly ordered, and any mixing of its elements on one kind of site, as in a solid solution, would usually lower the conductivity, and greatly if their masses differ widely.", "The forces are those of the ferromagnetic state that was calculated, at 0 K. Heat that the spins carry is left out, and so is their scattering of phonons. That scattering would lower the lattice's part, above all where the spins are disordered. In our test at 300 K, MnF₂, MnO and MnTe, and NiO and Fe₂O₃ with a U, came out at 0.7 to 1.4 times their measured conductivities, but Cr₂O₃ at 3.4 times.", "Wavevectors q are in the reciprocal axes of the conventional cell.", "The remaining notes are on the crystal's structure and ground state.", "The gap in r²SCAN+U may be too narrow, but a U on Mo or W can also open a gap in a crystal that is really a metal.", "r²SCAN+U can choose the wrong magnetic order, or give one to a crystal that really has none.", "A U can give moments to a compound with one d electron that really has none, as it does the metal SrVO₃, and VO₂, whose ions really pair."], "caution": "Some of these results are doubtful; see the notes after them.", "structure": {"cell": {"a": 5.694, "b": 5.74, "c": 9.883, "beta": 124.66}, "sites": [["Sr", "4e", 0.2557, 0.0318, 0.7513], ["In", "2a", 0, 0, 0], ["Mo", "2d", 0.5, 0, 0.5], ["O", "4e", 0.189, 0.0196, 0.2585], ["O", "4e", 0.2663, 0.6988, 0.0321], ["O", "4e", 0.3343, 0.2213, 0.0402]], "relaxed_in": "r²SCAN+U (U = 2.7 eV on Mo)", "starting_structure": "a calculated one from the Alexandria database"}, "values": {"conductivity_W_per_m_K": null}, "ground_state": {"method": "r²SCAN+U", "program": "dft", "energy_above_hull_meV_per_atom": 8, "magnetic_order": "ferromagnetic"}, "notes_on_the_results": {"notes": ["Those differ slightly, which adds to the error of any difference between the runs, and can by itself fail a check.", "The conductivity isn't settled, since the fitted force constants miss the cubic forces by 27.3%, where the limit is 25%. That is a failure of the fit, which in a magnet or a metal can come of the electrons changing their state as the atoms move.", "The solution itself came to 2.21 W/(m K), as a mean over directions. That and the figures below may be far off, and count as no values. The force constants were fitted to the forces in 68 randomly displaced supercells, with Born charges found by perturbation theory with PBEsol+U, on the crystal as relaxed in that, with a U of 4.38 eV on Mo.", "By direction, the solution came to 2.17 W/(m K) along a, 2.07 along b and 2.22 along c, and its principal values are 2.07, 2.13 and 2.42. The lowest lies along b.", "The heat capacity is 2.95 MJ/(m³ K). In displacements as large as classical thermal motion's, the cubic forces are 24% of the harmonic ones. The strongest bonds set that figure, which says little of a loosely held atom. Over all the modes, most of which carry little heat, the phonons' widths are on average 6.7% of their frequencies. Four-phonon collisions make 11% of the scattering of those that carry the heat.", "Half of the heat is carried by phonons below 62 cm⁻¹, and nine tenths below 214, in a spectrum that reaches 784. Half is carried by free paths of over 11 nm, in modes that hold 0.55% of the heat capacity. Half is carried by phonons that are faster than 2.9 km/s, and half by those that live longer than 3.8 ps. These medians follow whichever modes still carry the heat, so more scattering can raise them.", "By frequency, in steps of 50 cm⁻¹ from zero, the shares of the heat are 34, 36, 11, 8, 3, 1, 1 and 1%, with 5% above 400. By branch, counted from the lowest at each wavevector, the first 6 carry 21, 19, 24, 2, 3 and 1%, and the other 54 together 29%.", "These are the 8 modes with the largest shares of the heat on this mesh of 405 wavevectors, each with its number of equivalent wavevectors, its frequency, speed and lifetime, and their joint share: branch 3 at q = (1/9, 0, −1/5), ×2, 49 cm⁻¹, 6.3 km/s, 10 ps, 3.8%; branch 3 at q = (1/9, 0, 0), ×2, 50 cm⁻¹, 6.1 km/s, 10.0 ps, 3.7%; branch 3 at q = (0, 1/9, 1/5), ×4, 65 cm⁻¹, 5.8 km/s, 5.8 ps, 3.2%; branch 3 at q = (0, 0, 1/5), ×2, 52 cm⁻¹, 6.1 km/s, 8.3 ps, 3.1%; branch 3 at q = (1/9, 1/9, −1/5), ×4, 62 cm⁻¹, 5.9 km/s, 4.9 ps, 2.7%; branch 3 at q = (0, 1/9, 0), ×2, 38 cm⁻¹, 5.7 km/s, 9.8 ps, 2.7%; branch 3 at q = (1/9, 1/9, 0), ×4, 64 cm⁻¹, 5.8 km/s, 4.3 ps, 2.4%; branch 1 at q = (0, 0, 1/5), ×2, 28 cm⁻¹, 3.4 km/s, 19 ps, 2.2%. The modes nearest Γ also stand for the longer waves that the mesh misses, so their shares, and those of the lowest frequencies, depend on the mesh.", "It would be 9% higher without four-phonon scattering, the same with one isotope of each element, and the same by relaxation times, which treat every collision as resisting the flow. Tunnelling between modes gives 32% of it, or 0.71 W/(m K), which is left out of the shares of the heat above. Our own correction for the longest sound waves, which phono3py's mesh samples poorly, gives 11% of the conductivity. In grains of 100 nm, whose walls scatter every phonon, it is 1.94 W/(m K), or 88% as much. That includes 0.71 W/(m K) of tunnelling, which was calculated again with the walls' scattering added to the modes' widths. Of the heat in those grains, tunnelling aside, half is carried below 66 cm⁻¹ and nine tenths below 252, and the lowest three branches carry 58%. With tunnelling, the conductivity within such a grain is 1.92 W/(m K) along a, 1.86 along b and 1.93 along c. Tunnelling isn't calculated again for the mean values without four-phonon scattering and with one isotope of each element, but is held at 0.71 W/(m K).", "By the fitted force constants, the lowest optical mode at Γ is 96 cm⁻¹, with 72% of its kinetic energy on Sr and 13% on In; and the lowest mode of the waves that double the cell, at q = (0, 0, 1/2), is 65 cm⁻¹, moving the atoms mostly along b, with 47% of its kinetic energy on Sr, 23% on In, 16% on O and 15% on Mo. A mode can be low because its atoms are heavy, so these shares needn't show which atom is held most loosely.", "At 600 K its phonons are strongly damped. Heat then also shifts their frequencies, which is left out, and can change the value by a third or more.", "A separate calculation of its harmonic spectrum, by frozen waves, found no imaginary mode at its own wavevectors."]}, "run_times": {"this_property": ["Drawing of randomly displaced supercells: 3 s on 4 vCPUs (AMD EPYC).", "r²SCAN+U single point, 70 runs (spin-polarised): from 26 s (60 atoms, 6 k-points) to 5.7 min (100 atoms, 2×2×2 k-mesh) on 16 vCPUs (AMD EPYC), summing to 1.7 h.", "r²SCAN+U single point, 4 runs (6 k-points, spin-polarised): from 4.5 min (80 atoms) to 7.6 min (100 atoms) on 16 vCPUs (AMD EPYC), summing to 23 min.", "PBEsol+U single point, 4 runs (20 atoms, spin-polarised): from 9 s (24 k-points, light settings) to 16 s (36 k-points) on 4 vCPUs (AMD EPYC), summing to 51 s.", "PBEsol+U single point (20 atoms, 150 k-points, spin-polarised): 16 s on 16 vCPUs (AMD EPYC).", "PBEsol+U search for the lowest filling of the orbitals, 2 runs (20 atoms, 12 k-points, spin-polarised, light settings): 11 s to 2.0 min each on 4 vCPUs (AMD EPYC).", "PBEsol+U relaxation (20 atoms, 36 k-points, spin-polarised, 7 steps): 17 s on 16 vCPUs (AMD EPYC).", "PBEsol+U single point with band energies, 3 runs (20 atoms, 150 k-points, spin-polarised): from 14 s (bands at 10 k-points) to 30 s (bands at 97 k-points) on 16 vCPUs (AMD EPYC), summing to 61 s.", "PBEsol+U DFPT permittivity and Born charges with their ground state (20 atoms, 96 k-points, further k-points of its own for the field's response, spin-polarised): 1.9 min on 16 vCPUs (AMD EPYC).", "phono3py and FourPhonon, phonon Boltzmann transport with three-phonon scattering and randomly sampled four-phonon processes, after a fit of force constants to given forces (20 atoms, 405 three-phonon q-points): 9.1 min on 16 vCPUs (AMD EPYC).", "Together these used 36 vCPU-hours."]}}